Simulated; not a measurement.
{"material": "HfO2 with Sr on 6.25% of the cation sites and compensating vacancies on 3.12% of the O sites, as a (111) film at -2% biaxial strain", "series": ["HfO2 with n Sr on cation sites and n anion vacancies, in a cell of 32 formula units, as a (111) film at -2% strain: the number n changes", "Fluorite oxides with 2 Sr on cation sites and 2 anion vacancies, in a cell of 32 formula units, as a (111) film at -2% strain: the host changes", "HfO2 with 2 Sr on cation sites and 2 anion vacancies, in a cell of 32 formula units, as a (111) film: the strain changes", "HfO2 with 2 X on cation sites and 2 anion vacancies, in a cell of 32 formula units, as a (111) film at -2% strain: the element X changes"], "method": "Plane-wave PAW DFT in our DFT code, with static nuclei, in a neutral periodic cell of 32 formula units, Hf30Sr2O62. Structures were searched with the learned potential PET-MAD, which also proposed the steps, and relaxed on r²SCAN+rVV10's forces at the k-point (¼, ¼, ¼). Values in r²SCAN, PBEsol and LDA are each relaxed again in that functional, on its own lattice, and HSE06's are single points on the r²SCAN+rVV10 structures. Energies, gaps and charges are taken on four k-points that include Γ, after a search for lower electronic states, which also tries spin in the main method, and in the others if the gap is narrow. A gap is between the last filled and the first empty level there, a defect's included. The smooth cutoff is centred at 570 eV, or 510 eV in HSE06. The film is a bulk cell with no surfaces, whose plane is held at this strain from the same composition's stress-free polar phase (positive is tensile). It can stretch and shear out of that plane. The polar phase's long axis is a, its polar and spacer layers alternate along b, and its polar axis is c. Space groups are those of the pure oxides. The starting state was tested for a plateau by relaxing its atoms further, towards 0.001 eV/Å, and then its cell if they moved, and any fall of over 0.5 meV per formula unit was kept. The reversed states and any minimum on a route weren't tested so. The cations are in one fixed quasi-random arrangement. Coordinations are Hoppe's effective ones, with their weighted bond lengths. The dopants' and vacancies' sites aren't searched again in the reversed state, so it can differ in energy. Uniform reversal is a climbing elastic band on which the rows of anions along c are held in step, as is the ions' net shift along a and b. The atoms are otherwise free. A barrier is its top over the starting state. That top wasn't tested for a second unstable direction, so a lower way may lie beside it. The polarisation is half the charge that a reversal moves along c, by Berry phases. Those phases, and the images' and the reversed state's energies, are at (¼, ¼, ¼). The steepest slope is the field along c at which the band's own path would run downhill throughout. Nothing is relaxed in a field, so it only estimates the intrinsic coercive field. Real films switch by nuclei and moving walls, at lower fields. The free path holds no atoms, and its barrier depends on the cell's size. It was searched with PET-MAD, on which its way between the saddles rests. The other methods have only the saddle that is highest in the main one.", "known_errors": ["The checks against measurements give mean differences, for r²SCAN+rVV10 unless another method is named. Our marks were set beforehand. A value's is in brackets, and changes between compositions or stresses have to be within 50% of their size, with 80% going the right way.", "The polarisation by the tetragonal route, against spontaneous ones inferred from Y-doped HfO2 films: 12% off on 3 values (mark 20%). This met our marks.", "That polarisation, against √3 times the remanent one of (111) HfO2 films with Ce, Y or Zr: 2.1 times as large on 5 values (mark 20%); the changes are 46% off; 2 of 2 go the right way. This missed our marks. A remanent value counts only the part of a film that is polar and switches.", "The steepest slope of a uniform reversal's energy against its polarisation, on the route where it's least, against the coercive fields along c of (111) HfO2 films with Ce, Y or Zr: 7.7 times as large on 5 values (mark 50%). This missed our marks. Films switch by nuclei and moving walls.", "Barriers have no measured values. Other dopants weren't checked, nor the effects of vacancies or strain.", "VASP's r²SCAN+rVV10 differs by 4% on 22 barriers (of 74 meV per formula unit on average).", "In undoped crystals, on 24 barriers (of 106 meV per formula unit on average), the differences from the RPA are 5% for r²SCAN+rVV10, 7% for r²SCAN, 5% for PBEsol, 9% for LDA and 12% for HSE06.", "The free path is searched twice, the second time harder, and the lower sound one is kept. ", "Our DFT code warns that the Berry phases' mesh is coarse, but 2×2×4 k-points changed 15 polarisations by 0.3% at most.", "Another quasi-random arrangement of the dopants changed 48 uniform barriers by 11% on average, and 37 meV per formula unit at most."], "doubts": ["Some of these results are doubtful; see the notes after them."], "starting_state": {"r²SCAN+rVV10": {"a_b_c_A": [5.22, 4.992, 5.071], "angles_deg": [88.3, 88.4, 88.5], "volume_per_cation_site_A3": 33.0, "by_element": {"Sr": {"coordination": 6.4, "bond_A": 2.445, "bader_charge_e": 1.59}, "Hf": {"coordination": 6.5, "bond_A": 2.11, "bader_charge_e": 2.71}, "O": {"coordination": 3.3, "bond_A": 2.113, "bader_charge_e": -1.36}}, "mean_anion_shifts_from_fluorite_A": {"tetragonal_along_a": 0.348, "polar_along_c": 0.278, "antipolar_along_c": 0.278}, "mean_stress_in_the_plane_GPa": -7.5}, "gap_eV": {"r²SCAN+rVV10": 4.3, "HSE06": 5.43}}, "uniform_reversal": {"by the tetragonal structure": {"motion": "The threefold oxygens go back through their fluorite sites, and the same layers end polar.", "no_band_to_a_reversed_state": "In r²SCAN+rVV10 the reversed state relaxed to a structure nearer to the tetragonal phase. It ended 0.35 Å rms from the pure tetragonal phase, with 1 atom over 0.7 Å from its sites, and 26% of the way to the polar phase."}, "with the layers changing roles": {"motion": "The spacer layers turn polar as the polar ones turn into spacers. Halfway is the Pbcn structure, or the tetragonal one where the antipolar shift vanishes.", "barrier_meV_per_formula_unit": {"r²SCAN+rVV10": 77.8, "r²SCAN": 73.5, "PBEsol": 71.2, "LDA": 75.6, "HSE06": 69.8}, "polarisation_uC_per_cm2": {"r²SCAN+rVV10": 48.3, "r²SCAN": 45.9, "PBEsol": 47.7, "LDA": 50.4}, "steepest_slope_as_a_field_there_and_back_MV_per_cm": {"r²SCAN+rVV10": [7.3, 4.9], "r²SCAN": [7.4, 4.2], "PBEsol": [6.9, 3.9], "LDA": [8.3, 4.3]}, "reversed_state's_energy_meV_per_formula_unit": {"r²SCAN+rVV10": 66.8, "r²SCAN": 64.7, "PBEsol": 63.6, "LDA": 67.3}, "antipolar_shift_near_halfway_A": {"r²SCAN+rVV10": 0.06, "r²SCAN": 0.06, "PBEsol": 0.05, "LDA": 0.04}, "r²SCAN+rVV10": {"polarisation_normal_to_the_film_uC_per_cm2": 28.8, "anions'_mean_travel_against_the_cations_A": 0.524, "effective_charge_of_an_anion_over_that_travel_e": -1.96, "images": {"charge_switched_uC_per_cm2": [0.0, 5.3, 10.5, 17.5, 25.0, 31.1, 36.4, 40.2, 44.8, 51.4, 59.3, 66.4, 72.9, 79.1, 85.4, 91.1, 96.5], "energy_meV_per_formula_unit": [0.0, 4.4, 12.1, 21.0, 29.5, 34.3, 37.0, 39.0, 43.9, 50.3, 60.7, 70.0, 75.9, 77.9, 75.7, 70.0, 66.8], "largest_force_left_eV_per_A": 0.07}}, "top": {"r²SCAN+rVV10": {"a_b_c_A": [5.221, 5.031, 5.068], "angles_deg": [87.9, 88.4, 88.0], "volume_per_cation_site_A3": 33.23, "by_element": {"Sr": {"coordination": 6.5, "bond_A": 2.41, "bader_charge_e": 1.58}, "Hf": {"coordination": 6.3, "bond_A": 2.105, "bader_charge_e": 2.72}, "O": {"coordination": 3.2, "bond_A": 2.113, "bader_charge_e": -1.37}}, "mean_anion_shifts_from_fluorite_A": {"tetragonal_along_a": 0.303, "polar_along_c": -0.146, "antipolar_along_c": 0.187}, "mean_stress_in_the_plane_GPa": -7.6}, "gap_eV": {"r²SCAN+rVV10": 4.26, "HSE06": 5.38}}}, "across the cation planes": {"motion": "The threefold oxygens go on through a plane of cations, by the Pbcm structure. That moves charge the opposite way to the other two routes.", "barrier_meV_per_formula_unit": {"r²SCAN+rVV10": 129.3, "r²SCAN": 140.5, "PBEsol": 131.3, "LDA": 128.7, "HSE06": 150.8}, "polarisation_uC_per_cm2": {"r²SCAN+rVV10": 62.3, "r²SCAN": 63.9, "PBEsol": 63.1, "LDA": 63.0}, "steepest_slope_as_a_field_there_and_back_MV_per_cm": {"r²SCAN+rVV10": [15.9, 18.8], "r²SCAN": [16.7, 19.5], "PBEsol": [16.1, 18.9], "LDA": [16.5, 19.4]}, "reversed_state's_energy_meV_per_formula_unit": {"r²SCAN+rVV10": -0.7, "r²SCAN": 1.3, "PBEsol": 1.0, "LDA": -0.9}, "r²SCAN+rVV10": {"polarisation_normal_to_the_film_uC_per_cm2": 37.1, "anions'_mean_travel_against_the_cations_A": 0.653, "effective_charge_of_an_anion_over_that_travel_e": -2.03, "images": {"charge_switched_uC_per_cm2": [0.0, 4.8, 14.7, 27.7, 45.4, 65.6, 81.9, 96.1, 108.1, 117.7, 124.6], "energy_meV_per_formula_unit": [0.0, 2.7, 24.4, 66.0, 109.5, 129.4, 116.7, 83.2, 40.9, 7.5, -0.7], "largest_force_left_eV_per_A": 0.06}}, "top": {"r²SCAN+rVV10": {"a_b_c_A": [5.24, 4.949, 5.026], "angles_deg": [89.3, 88.6, 88.7], "volume_per_cation_site_A3": 32.56, "by_element": {"Sr": {"coordination": 6.4, "bond_A": 2.47, "bader_charge_e": 1.59}, "Hf": {"coordination": 6.1, "bond_A": 2.101, "bader_charge_e": 2.71}, "O": {"coordination": 3.0, "bond_A": 2.097, "bader_charge_e": -1.36}}, "mean_anion_shifts_from_fluorite_A": {"tetragonal_along_a": 0.34, "polar_along_c": 0.615, "antipolar_along_c": 0.618}, "mean_stress_in_the_plane_GPa": -5.6}, "gap_eV": {"r²SCAN+rVV10": 3.98, "HSE06": 5.05}}}}, "easiest_uniform_route": {"r²SCAN+rVV10": "with the layers changing roles", "r²SCAN": "with the layers changing roles", "PBEsol": "with the layers changing roles", "LDA": "with the layers changing roles", "HSE06": "with the layers changing roles"}, "lowest_free_path_found": {"search": "PET-MAD relaxed 8 paths, towards 2 reversed states. The one that was kept, by its r²SCAN+rVV10 top, began as the route across the cation planes, taken by single rows of oxygen. It has 6 high summits in PET-MAD, of which r²SCAN+rVV10 refined 1.", "barrier_meV_per_formula_unit": {"r²SCAN+rVV10": 23.7, "r²SCAN": 23.2, "PBEsol": 20.9, "LDA": 20.9, "HSE06": 30.7}, "PET-MAD": {"deepest_well_on_the_way_under_both_polar_states_meV_per_formula_unit": 28}, "r²SCAN+rVV10": {"barrier_eV_per_cell": 0.76, "barrier_over_the_lowest_uniform_one": 0.3, "rows_of_oxygen_at_the_top": {"under a fifth of the way": 7, "on their way": 1, "over four fifths of the way": 0}}, "top": {"r²SCAN+rVV10": {"a_b_c_A": [5.232, 4.964, 5.051], "angles_deg": [88.8, 88.5, 88.6], "volume_per_cation_site_A3": 32.77, "by_element": {"Sr": {"coordination": 6.6, "bond_A": 2.463, "bader_charge_e": 1.59}, "Hf": {"coordination": 6.5, "bond_A": 2.108, "bader_charge_e": 2.71}, "O": {"coordination": 3.2, "bond_A": 2.109, "bader_charge_e": -1.36}}, "mean_anion_shifts_from_fluorite_A": {"tetragonal_along_a": 0.354, "polar_along_c": 0.344, "antipolar_along_c": 0.348}, "mean_stress_in_the_plane_GPa": -8.0}, "gap_eV": {"r²SCAN+rVV10": 4.5, "HSE06": 5.64}}}, "changes": {"from": "HfO2 with Sr on 6.25% of the cation sites and compensating vacancies on 3.12% of the O sites, as a (111) film at 0% biaxial strain", "the barrier to uniform reversal with the layers changing roles, in meV per formula unit": {"r²SCAN+rVV10": 6.2, "r²SCAN": 6.4, "PBEsol": 5.9, "LDA": 6.3, "HSE06": 6.5, "methods_agree_on_the_sign": "yes"}, "the barrier to uniform reversal across the cation planes, in meV per formula unit": {"r²SCAN+rVV10": -16.0, "r²SCAN": -13.2, "PBEsol": -13.3, "LDA": -16.3, "HSE06": -14.0, "methods_agree_on_the_sign": "yes"}, "the barrier on the lowest free path found, in meV per formula unit": {"r²SCAN+rVV10": -0.6, "r²SCAN": -6.3, "PBEsol": -5.4, "LDA": -3.7, "HSE06": -1.9, "methods_agree_on_the_sign": "too close to tell"}, "the polarisation that reverses across the cation planes, in μC/cm²": {"r²SCAN+rVV10": -0.9, "r²SCAN": -0.6, "PBEsol": -0.2, "LDA": 0.0, "methods_agree_on_the_sign": "too close to tell"}}, "r²SCAN+rVV10_structure_at_the_top_with_the_layers_changing_roles": {"cell_A": [[10.439, 0.218, 0.149], [0.134, 10.06, 0.149], [0.134, 0.218, 10.133]], "fractional_positions": {"Sr": "0.9944 0.9846 0.0147; 0.2482 0.4948 0.2674", "Hf": "0.0105 0.0035 0.5285; 0.9753 0.2581 0.2778; 0.9883 0.2707 0.7835; 0.0149 0.4957 0.0363; 0.0120 0.4855 0.5229; 0.9835 0.7611 0.2854; 0.0127 0.7365 0.7489; 0.2307 0.9933 0.2812; 0.2403 0.9966 0.7702; 0.2397 0.2242 0.0089; 0.2627 0.2630 0.5270; 0.2397 0.4979 0.7915; 0.2687 0.7621 0.0339; 0.2642 0.7638 0.5295; 0.5129 0.0046 0.0246; 0.5096 0.9967 0.5359; 0.4887 0.2413 0.2765; 0.4836 0.2658 0.7806; 0.5125 0.5179 0.0128; 0.5061 0.4898 0.5253; 0.4828 0.7660 0.2852; 0.4911 0.7475 0.7625; 0.7397 0.0051 0.2825; 0.7456 0.0241 0.7671; 0.7546 0.2633 0.0335; 0.7613 0.2710 0.5359; 0.7337 0.5059 0.2877; 0.7572 0.5254 0.7861; 0.7553 0.7530 0.0415; 0.7619 0.7677 0.5375", "O": "0.1644 0.0859 0.1157; 0.0647 0.0960 0.3549; 0.1742 0.1014 0.6000; 0.1040 0.1226 0.8559; 0.1055 0.3463 0.1475; 0.1210 0.3465 0.4140; 0.1157 0.3704 0.6582; 0.1366 0.3619 0.9015; 0.1744 0.5946 0.0744; 0.0707 0.6088 0.3785; 0.1585 0.6241 0.6358; 0.0722 0.5882 0.8609; 0.1247 0.8357 0.1645; 0.1324 0.8644 0.4095; 0.1160 0.8774 0.6504; 0.1534 0.8496 0.8870; 0.4063 0.1716 0.1130; 0.3172 0.1566 0.3586; 0.4183 0.1517 0.6254; 0.3463 0.1296 0.8694; 0.3998 0.3767 0.4070; 0.3561 0.3948 0.6574; 0.3849 0.3830 0.9222; 0.4156 0.6463 0.1323; 0.3323 0.6671 0.3789; 0.4131 0.6435 0.6214; 0.3533 0.6350 0.8765; 0.3633 0.9018 0.1507; 0.3863 0.9046 0.4062; 0.3668 0.8870 0.6522; 0.4166 0.8789 0.9024; 0.6479 0.1234 0.1358; 0.5747 0.0979 0.3739; 0.6636 0.1130 0.6107; 0.5929 0.1317 0.8761; 0.5716 0.3800 0.1522; 0.6411 0.3643 0.4032; 0.6077 0.3663 0.6534; 0.6453 0.3955 0.9004; 0.6646 0.6033 0.1228; 0.5728 0.6051 0.3710; 0.6573 0.6193 0.6321; 0.6090 0.6478 0.8880; 0.6030 0.8667 0.1489; 0.6359 0.8630 0.4062; 0.6180 0.8760 0.6643; 0.6946 0.9099 0.9218; 0.8926 0.1542 0.1333; 0.8192 0.1542 0.3792; 0.9166 0.1543 0.6275; 0.8402 0.1545 0.8755; 0.8438 0.3948 0.1543; 0.8828 0.3976 0.4046; 0.8587 0.3974 0.6576; 0.8902 0.4028 0.9062; 0.9198 0.6486 0.1263; 0.8155 0.6585 0.3739; 0.9088 0.6426 0.6179; 0.8463 0.6852 0.8688; 0.8454 0.8795 0.1636; 0.8844 0.8959 0.4143; 0.8716 0.8925 0.6730"}}, "notes_on_the_results": {"doubts": ["In PET-MAD the free path passes through a structure 28 meV per formula unit below both polar states. The barrier that is given counts from the start, and the climb out of that structure is larger."]}, "run_times": ["tighter r²SCAN+rVV10 relaxations of the phases in our DFT code, 4 runs (94 atoms): 67 to 101 s each on 8 vCPUs (AMD EPYC 9755, Intel Xeon).", "one route's r²SCAN+rVV10 relaxations and elastic bands in our DFT code, with starts and steps from PET-MAD, 3 runs (94 atoms): 776 to 2,850 s each on 8 vCPUs (AMD EPYC 9755, Intel Xeon Platinum 8488C).", "a search for paths with PET-MAD, and its r²SCAN+rVV10 saddles in our DFT code, 2 runs (94 atoms): 1,038 to 1,627 s each on 16 vCPUs (AMD EPYC 9755).", "r²SCAN+rVV10 single points in our DFT code, with a search for lower electronic states and Bader charges (94 atoms): 1,934 s on 8 vCPUs (AMD EPYC 9755).", "the phases, bands and saddle relaxed again in r²SCAN, in our DFT code, with steps from PET-MAD (94 atoms): 2,079 s on 8 vCPUs (AMD EPYC 9755).", "tighter r²SCAN relaxations of the phases in our DFT code (94 atoms): 256 s on 8 vCPUs (AMD EPYC 9755).", "r²SCAN single points in our DFT code, with a search for lower electronic states (94 atoms): 686 s on 8 vCPUs (AMD EPYC 9755).", "the phases, bands and saddle relaxed again in PBEsol, in our DFT code, with steps from PET-MAD (94 atoms): 1,536 s on 8 vCPUs (AMD EPYC 9755).", "tighter PBEsol relaxations of the phases in our DFT code (94 atoms): 136 s on 8 vCPUs (AMD EPYC 9755).", "PBEsol single points in our DFT code, with a search for lower electronic states (94 atoms): 228 s on 8 vCPUs (AMD EPYC 9755).", "the phases, bands and saddle relaxed again in LDA, in our DFT code, with steps from PET-MAD (94 atoms): 1,512 s on 8 vCPUs (AMD EPYC 9755).", "tighter LDA relaxations of the phases in our DFT code (94 atoms): 143 s on 8 vCPUs (AMD EPYC 9755).", "LDA single points in our DFT code, with a search for lower electronic states (94 atoms): 239 s on 8 vCPUs (AMD EPYC 9755).", "HSE06 single points in our DFT code, with a search for lower electronic states, 2 runs (94 atoms): 14 to 64 s each on one H100.", "r²SCAN+rVV10 single points in our DFT code, with a search for lower electronic states and Berry phases (94 atoms): 2,564 s on 8 vCPUs (AMD EPYC 9755).", "r²SCAN single points in our DFT code, with a search for lower electronic states and Berry phases (94 atoms): 2,080 s on 8 vCPUs (AMD EPYC 9755).", "PBEsol single points in our DFT code, with a search for lower electronic states and Berry phases (94 atoms): 576 s on 8 vCPUs (AMD EPYC 9755).", "LDA single points in our DFT code, with a search for lower electronic states and Berry phases (94 atoms): 545 s on 8 vCPUs (AMD EPYC 9755)."]}